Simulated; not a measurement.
{"formula": "AlSnSe2", "space_group": "I4/mcm", "property": "electric field gradients and quadrupole couplings", "method": {"name": "r²SCAN+rVV10", "program": "our DFT code", "known_error": "In our tests on 74 crystals, 83 quadrupole couplings of various elements lay typically 10% from the measured ones, and within 25% four times in five, though small ones can be far off."}, "notes": ["The gradients are for atoms at rest. Vzz is the tensor's principal value of largest size. A coupling is the size of eQVzz/h, for the isotope's tabulated quadrupole moment Q (Stone, IAEA, INDC(NDS)-0833, 2021).", "Spin–orbit coupling is left out, which can move the gradients at and beside Sn. In our tests it moved some heavy elements' by next to nothing, and Bi's in Bi₂Se₃ by over half."], "caution": "Some of these results are doubtful; see the notes after them.", "values": {"sites": {"Al": {"Vzz_1e21_V_per_m2": -0.71, "asymmetry": 0.0, "Vzz_axis": "along c", "isotope": "27Al", "quadrupole_coupling_size_MHz": 2.53, "highest_NQR_line_MHz": 0.759}, "Sn": {"Vzz_1e21_V_per_m2": -36.9, "asymmetry": 0.0}, "Se": {"Vzz_1e21_V_per_m2": 2.64, "asymmetry": 0.66}}}, "structure": {"cell": {"a": 8.138, "c": 6.295}, "sites": [["Al", "4b", 0, 0.5, 0.25], ["Sn", "4c", 0, 0, 0], ["Se", "8h", 0.1591, 0.6591, 0]], "relaxed_in": "r²SCAN+rVV10", "starting_structure": "a calculated one from the Alexandria database"}, "ground_state": {"method": "r²SCAN+rVV10", "program": "our DFT code", "energy_above_hull_meV_per_atom": 75, "magnetic_order": "none"}, "repeats": [{"of": "a calculation of field gradients", "report": ["Electric field gradients at Al, by VASP in r²SCAN+rVV10, for the crystal at rest. Vzz is the tensor's principal value of largest size, in 10²¹ V/m², and η its asymmetry. C_Q is the size of eQVzz/h, for ²⁷Al, which has spin 5/2 and Q = +146.6 mb. Every atom is held where it was in our DFT code's calculation of the field gradients.", "Al: Vzz = −0.82 along c and η = 0, so ²⁷Al has C_Q = 2.90 MHz and its highest NQR line at 0.869 MHz.", "Vzz at other sites: Sn −36.1, Se +2.78.", "Spin–orbit coupling is left out, which can move the gradients at and beside Sn.", "In our tests in r²SCAN, gradients of under 10²¹ V/m² differed between the two codes by 0.09 × 10²¹ or more at one site in ten.", "The number of sites follows from the structure, which the repeat holds, so it isn't checked."]}], "notes_on_the_results": {"notes": ["By Löwdin's projections, Al's p orbital along the axis of Vzz holds 0.55 electrons, and the two across it 0.56 each on average. These counts move charge from anions to cations, so they compare only between sites with like neighbours, and to about 0.03 electron. In our tests an imbalance of under 0.2 electron followed the gradient poorly.", "At Sn and Se, a coarser mesh of k-points may change the gradient by up to a quarter, or by 0.04 × 10²¹ V/m² where it is small."]}, "run_times": {"this_property": ["Our DFT code, r²SCAN+rVV10 single point with electric field gradients, 2 runs (8 atoms): 9 s (10×10×10 k-mesh) and 16 s (13×13×13 k-mesh) on 16 vCPUs (AMD EPYC).", "Our DFT code, r²SCAN+rVV10 single point (8 atoms, 8×8×8 k-mesh): 22 s on 4 vCPUs (AMD EPYC).", "Together these used 8.1 vCPU-minutes."]}}